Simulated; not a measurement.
{"formula": "TiNi3Pt4", "space_group": "I4/mmm", "property": "optical response and colour of a metal", "method": {"name": "r²SCAN", "program": "dft", "known_error": "In our tests on 21 metals, its reflectance near 633 nm missed the measured one by 4 percentage points in the median, but by 19 to 28 in copper, TiN and AuAl₂, and in an earlier test by 38 in VN."}, "notes": ["The spectrum is that of independent particles, without local fields or spin–orbit coupling. The free electrons' damping isn't calculated, but taken as 0.1 eV. The transitions between bands are smeared by 0.1 eV, and their lifetimes, which would smooth peaks and dips, are left out.", "A reflectance is a flat surface's at normal incidence, and the colour is that of its mirror reflection in daylight. They and ε are means over polarisations. The film is free-standing and has that mean ε, and the sunlight is AM1.5G. The sphere is far smaller than the wavelength, and a value for a range is a mean over photon energy. The dip is the lowest clear local minimum from 390 to 750 nm, and its place is only rough.", "These are the figures of the magnetic order that is given, and can change much with that order. The plasma energy and colour can be far off if the moments are false.", "The lowest plasmon is taken as the first energy at which ε₁ rises through zero with an ε₂ under 2, or under 5 if that zero is sharp. The strongest peak of energy loss can lie far higher. Over 8 eV ε₁ often grazes zero, so the plasmon can be many eV wide, and another zero could have counted. Its energy hasn't been tested against measurement.", "The remaining notes are on the crystal's structure and ground state.", "r²SCAN can give a metal moments that are too large, or that the real one lacks, and can choose the wrong order."], "structure": {"cell": {"a": 3.848, "c": 14.64}, "sites": [["Ti", "2a", 0, 0, 0], ["Ni", "2b", 0, 0, 0.5], ["Ni", "4e", 0, 0, 0.253], ["Pt", "8g", 0, 0.5, 0.1257]], "relaxed_in": "r²SCAN", "starting_structure": "a calculated one from the Alexandria database"}, "values": {"unscreened_plasma_energy_of_free_electrons_eV": 3.7, "least_unscreened_plasma_energy_over_polarisations_eV": 3.07, "polarisation_of_plasmon_and_onset": "across c", "lowest_plasmon_eV": 22.71, "interband_onset_eV": null, "reflectance_percent": {"450 nm": 65, "550 nm": 61, "633 nm": 63, "650 nm": 63}, "permittivity_at_633_nm": {"ε1": -3.7, "ε2": 32}, "dip_in_reflectance": {"wavelength_nm": 540, "reflectance_percent": 61}, "interband_ε2": {"0.5 eV": 84, "0.75 eV": 78, "1 eV": 66, "1.25 eV": 48, "1.5 eV": 40, "2 eV": 31, "3 eV": 20, "5 eV": 5.8}, "plasmonic_quality_−ε1/ε2_at_633_nm": 0.11, "colour_CIELAB": {"L*": 83, "a*": 1, "b*": -3, "C*": 3}, "sunlight_absorbed_by_an_opaque_piece_percent": 33, "daylight_through_a_10_nm_film_percent": 13, "width_of_hyperbolic_range_eV": 0.0, "absorption_of_a_small_sphere_in_water_um2_per_um3": {"400 to 700 nm": 9.6, "700 to 1350 nm": 3.3}, "mean_interband_ε2_from_800_to_2500_nm": 62}, "ground_state": {"method": "r²SCAN", "program": "dft", "energy_above_hull_meV_per_atom": 30, "magnetic_order": "ferromagnetic"}, "notes_on_the_results": {"notes": ["The free electrons' plasma energy is 3.70 eV (4.0 across c and 3.1 along c). The plasmon is given for light polarised across c, where the crystal conducts best. That polarisation's ε₁ first rises through zero at 0.61 eV, but with an ε₂ of 83 that is too damped to count as a plasmon. The lowest zero that is sharp, or has little loss, is the plasmon at 22.71 eV.", "For light polarised across c, the ε₂ of the transitions between bands is already over 1 at 0.3 eV, the lowest energy that is looked at, so no onset is given. A clear window, in which it stays under 1 just above the plasmon, is looked for only where the plasmon lies under 5 eV.", "The absorption of a small sphere of it in water has no strong, clear peak between 0.5 and 5 eV, but rises to 92 μm² per μm³ by 5 eV. The sphere's plasmon needs ε₁ near −3.5 and a small ε₂.", "From 0.80 eV to 0.97 eV, ε₁ is negative for one polarisation and positive for another, and that is the widest of several such stretches. But to count as hyperbolic it has to be larger in size than ε₂ in both, and no such range is 0.05 eV wide. Within that stretch it comes nearest at 0.88 eV, where ε is −10 + 81i across c and 10 + 76i along c."]}, "run_times": {"this_property": ["r²SCAN single point with independent-particle optics (8 atoms, 800 k-points, 400-point k-mesh for the optics, 147 bands, k·p interpolation between the k-points, spin-polarised): 2.6 min on 4 vCPUs (AMD EPYC)."]}}